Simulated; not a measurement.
{"formula": "Cu0.875Ag0.125GaSe2", "space_group": "I-42d", "property": "random alloy", "of": {"alloy": "Cu1-xAgxGaSe2", "x": 0.125}, "method": {"name": "r²SCAN on a special quasirandom cell of 96 atoms, at 0 K and without the entropy of mixing; the gap is HSE06's without spin–orbit coupling, self-consistent on one k-point, plus what a dense mesh adds in the end members, and with degenerate band edges averaged", "program": "The DFT code, and icet 4.0 for the arrangement", "known_error": "In our tests on 14 alloys of tetrahedral semiconductors, the gap (with spin–orbit coupling, where that was calculated) was on average 0.2 eV narrower than the measured one (mostly at low temperature); and six alloys' interaction parameters lay on average 0.03 eV from those fitted to phase diagrams, usually above."}, "notes": ["The gap with spin–orbit coupling is HSE06's, less the 0.03 eV that the coupling takes from the end members' gaps in r²SCAN, in proportion.", "In our tests two codes' mixing energies differed by up to 1.3 meV per atom, which here would be 0.05 eV in the interaction parameter.", "The cell holds only 3 Ag atoms, so it is a rough stand-in for a random alloy, above all for the bowing.", "The distances are means over each shared site's 4 nearest atoms.", "The formation energy is relative to fcc Cu, fcc Ag, α-Ga and trigonal Se."], "structure": {"cell": {"a": 5.648, "c": 11.124}, "sites": [[{"Cu": 0.875, "Ag": 0.125}, "4a", 0, 0, 0], ["Ga", "4b", 0, 0, 0.5], ["Se", "8d", 0.2508, 0.25, 0.125]], "relaxed_in": "r²SCAN", "starting_structure": "one between the relaxed CuGaSe2 and AgGaSe2, both begun in the structure of CuGaSe2, which is a measured one from the Crystallography Open Database"}, "values": {"band_gap_eV": 1.33, "band_gap_with_spin_orbit_eV": 1.3, "gap_type": "direct", "valence_top_at": "Γ", "conduction_bottom_at": "Γ", "bowing_at_this_x_eV": 0.3, "end_members_gaps_in_this_structure_eV": {"CuGaSe2": 1.35, "AgGaSe2": 1.4}, "mixing_energy_meV_per_atom": 4.7, "interaction_parameter_eV_per_shared_site": 0.171, "formation_energy_eV_per_atom": -0.566, "density_g_per_cm3": 5.55, "volume_Å3_per_atom": 22.18, "volume_above_vegards_law_percent": 0.0, "mean_nearest_neighbour_distances_Å": {"Cu–Se": 2.41, "Ag–Se": 2.59}}, "ground_state": {"method": "r²SCAN", "program": "dft", "energy_above_hull_meV_per_atom": 5}, "notes_on_the_results": {"notes": ["The structure is the supercell's average, in CuGaSe2's symmetry, and the atoms lie up to 0.22 Å from its sites. A learned potential took the relaxation's first steps, and DFT finished it."]}, "run_times": {"this_property": ["r²SCAN single point, 3 runs (8 atoms): from 16 s (75 k-points, spin-polarised) to 24 s (256 k-points) on 4 vCPUs (Intel Xeon), summing to 56 s.", "r²SCAN relaxation (8 atoms, 5×5×5 k-mesh, 5 steps): 35 s on 4 vCPUs (Intel Xeon).", "r²SCAN single point with band energies, 2 runs (8 atoms, 147 k-points): 11 s (bands at 3 k-points) and 34 s (bands at 90 k-points) on 4 vCPUs.", "The learned potential PET-MAD, first guess at the structure, which DFT may not use (8 atoms): 12 s on 4 vCPUs (AMD EPYC).", "r²SCAN single point, 7 runs (8 atoms): from 9 s (6×6×6 k-mesh) to 13 s (96 k-points) on 4 vCPUs (AMD EPYC), summing to 77 s.", "r²SCAN relaxation, 2 runs (8 atoms): 14 s (5×5×5 k-mesh, 4 steps) and 14 s (75 k-points, 5 steps) on 4 vCPUs (AMD EPYC).", "r²SCAN relaxation (96 atoms, 2×2×2 k-mesh, 4 steps): 2.8 min on 16 vCPUs (AMD EPYC).", "r²SCAN single point with band energies, 4 runs (8 atoms): from 7 s (12 k-points, bands at 3 k-points) to 19 s (5×5×5 k-mesh, bands at 70 k-points) on 4 vCPUs (AMD EPYC), summing to 43 s.", "r²SCAN single point with band energies (96 atoms, 1 k-point, bands at 1 k-point): 33 s on 16 vCPUs (AMD EPYC).", "The learned potential PET-MAD, relaxations of the shaken end members, with the choice of their supercell (96 atoms): 58 s on 4 vCPUs (AMD EPYC).", "HSE06 single point with band energies, 4 runs (8 atoms, bands at 3 k-points): from 19 s (12 k-points) to 30 s (5×5×5 k-mesh) on 16 vCPUs (AMD EPYC), summing to 1.7 min.", "icet and the learned potential PET-MAD, search for a special quasirandom structure, and its relaxation to start DFT from (96 atoms): 50 s on 4 vCPUs (AMD EPYC).", "r²SCAN+SOC single point with band energies, 2 runs (8 atoms, 12 k-points, bands at 3 k-points): 18 s each on 4 vCPUs (AMD EPYC).", "HSE06 single point with unfolded bands (96 atoms, 1 k-point, bands at 1 k-point): 26 min on 32 vCPUs (AMD EPYC).", "Together these used 15 vCPU-hours.", "Its runs, timed or not, include those on its pure end members."]}}